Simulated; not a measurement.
{"formula": "AgTa2F12", "space_group": "P-1", "property": "lattice thermal conductivity", "of": {"temperature_K": 300}, "method": {"name": "the phonons' Boltzmann equation with three-phonon, four-phonon and isotope scattering but none by spins, and wave-like tunnelling between branches, on forces from r²SCAN+rVV10", "program": "The DFT code, phono3py 4.13 and FourPhonon 1.3, with our own scripts for the force constants", "known_error": "In our tests near 300 K, some in PBEsol, crystals that were too anharmonic for this method or had imaginary modes came out at 0.3 to 4 times the measured value."}, "notes": ["The forces are those of the ferromagnetic state that was calculated, at 0 K. Heat that the spins carry is left out, and so is their scattering of phonons. That scattering would lower the lattice's part, above all where the spins are disordered. In our test at 300 K, MnF₂, MnO and MnTe, and NiO and Fe₂O₃ with a U, came out at 0.7 to 1.4 times their measured conductivities, but Cr₂O₃ at 3.4 times.", "An element's sites are numbered in the order in which the structure lists them.", "Wavevectors q are in the reciprocal axes of the conventional cell.", "The values leave out spin–orbit coupling.", "The remaining notes are on the crystal's structure and ground state.", "Without a U, the gap in r²SCAN+rVV10 of a compound with moments on an open d shell can be several times too narrow.", "r²SCAN+rVV10 can choose the wrong magnetic order, or give one to a crystal that really has none."], "caution": "Some of these results are doubtful; see the notes after them.", "structure": {"cell": {"a": 4.975, "b": 5.417, "c": 8.782, "alpha": 76.56, "beta": 88.6, "gamma": 65.64}, "sites": [["Ag", "1a", 0, 0, 0], ["Ta", "2i", 0.2335, 0.5262, 0.7218], ["F", "2i", 0.1669, 0.2461, 0.2743], ["F", "2i", 0.1995, 0.2797, 0.9253], ["F", "2i", 0.1799, 0.2804, 0.6237], ["F", "2i", 0.2893, 0.7417, 0.8663], ["F", "2i", 0.2972, 0.7504, 0.545], ["F", "2i", 0.3525, 0.6907, 0.2242]], "relaxed_in": "r²SCAN+rVV10", "starting_structure": "a measured one from the Crystallography Open Database"}, "values": {"conductivity_W_per_m_K": null}, "ground_state": {"method": "r²SCAN+rVV10", "program": "dft", "energy_above_hull_meV_per_atom": 0, "magnetic_order": "ferromagnetic", "kind_of_order_is_decided_in_this_method": false}, "notes_on_the_results": {"notes": ["The conductivity isn't settled, since at 300 K the calculated widths of its phonons are on average 8.6% of their frequencies, and we trust this perturbation theory only up to 8%. Without four-phonon scattering, whose calculated rates are unsure once they are so high, the mean width would be 5.0%. The fitted force constants give no imaginary phonon.", "Much of the heat would pass by tunnelling between modes, which this method overestimates in a crystal of weakly bound layers, chains or molecules. The solution itself came to 0.88 W/(m K), as a mean over directions. That and the figures below may be far off, and count as no values. In our tests, crystals that were too anharmonic mostly came out at 0.4 to 0.9 times their measured conductivities, but CuI at 4 times. The force constants were fitted to the forces in 142 randomly displaced supercells, with Born charges found by perturbation theory with PBEsol+U, on the crystal as relaxed in that, with a U of 5 eV on Ag.", "By direction, the solution came to 0.83 W/(m K) along a, 1.08 along b and 0.80 along c, and its principal values are 0.71, 0.83 and 1.09. The lowest lies 34° from the normal to b and c. The lowest isn't settled, since much of it is tunnelling between modes, which this method overestimates across weakly bound layers or chains.", "The heat capacity is 2.45 MJ/(m³ K). In displacements as large as classical thermal motion's, the cubic forces are 18% of the harmonic ones. The strongest bonds set that figure, which says little of a loosely held atom. Over all the modes, most of which carry little heat, the phonons' widths are on average 8.6% of their frequencies, and would be 5.0% without four-phonon scattering. Four-phonon collisions make 30% of the scattering of those that carry the heat.", "Half of the heat is carried by phonons below 34 cm⁻¹, and nine tenths below 448, in a spectrum that reaches 735. Half is carried by free paths of over 3.3 nm, in modes that hold 2.0% of the heat capacity. Half is carried by phonons that are faster than 1.5 km/s, and half by those that live longer than 2.5 ps. These medians follow whichever modes still carry the heat, so more scattering can raise them.", "By frequency, in steps of 100 cm⁻¹ from zero, the shares of the heat are 75, 8, 6, 0, 5 and 3%, with 4% above 600. By branch, counted from the lowest at each wavevector, the first 6 carry 24, 23, 18, 3, 2 and 2%, and the other 39 together 29%.", "These are the 8 modes with the largest shares of the heat on this mesh of 495 wavevectors, each with its number of equivalent wavevectors, its frequency, speed and lifetime, and their joint share: branch 1 at q = (1/11, 0, 0), ×2, 6 cm⁻¹, 2.0 km/s, 22 ps, 2.2%; branch 3 at q = (0, 1/9, 0), ×2, 21 cm⁻¹, 2.7 km/s, 9.8 ps, 1.9%; branch 1 at q = (0, 1/9, 0), ×2, 9 cm⁻¹, 1.7 km/s, 22 ps, 1.8%; branch 2 at q = (1/11, 1/9, 0), ×2, 13 cm⁻¹, 1.9 km/s, 17 ps, 1.8%; branch 2 at q = (1/11, 0, 0), ×2, 12 cm⁻¹, 2.0 km/s, 16 ps, 1.5%; branch 3 at q = (1/11, 0, 0), ×2, 14 cm⁻¹, 2.3 km/s, 11 ps, 1.4%; branch 3 at q = (1/11, 1/9, 0), ×2, 20 cm⁻¹, 2.5 km/s, 7.4 ps, 1.3%; branch 3 at q = (0, 0, 1/5), ×2, 19 cm⁻¹, 2.3 km/s, 7.4 ps, 1.3%. The modes nearest Γ also stand for the longer waves that the mesh misses, so their shares, and those of the lowest frequencies, depend on the mesh. The four-phonon rates are sampled at random, so the lifetime and share of a mode that is scattered mostly that way can be far off.", "It would be 34% higher without four-phonon scattering, the same with one isotope of each element, and the same by relaxation times. Tunnelling between modes gives 42% of it, or 0.37 W/(m K), which is left out of the shares of the heat above. Our own correction for the longest sound waves, which phono3py's mesh samples poorly, gives 6% of the conductivity. In grains of 100 nm, whose walls scatter every phonon, it is 0.84 W/(m K), or 95% as much. Of the heat in those grains, tunnelling aside, half is carried below 37 cm⁻¹ and nine tenths below 466, and the lowest three branches carry 62%. Tunnelling isn't calculated again for the mean values without four-phonon scattering, with one isotope of each element and in grains, but is held at 0.37 W/(m K).", "By the fitted force constants, the lowest optical mode at Γ is 51 cm⁻¹, with 54% of its kinetic energy on Ta and 46% on F (19% on F1); and the lowest mode of the waves that double the cell, at q = (0, 0, 1/2), is 21 cm⁻¹, moving the atoms mostly along b, with 50% of its kinetic energy on Ta, 31% on F and 20% on Ag. Under 40 cm⁻¹ the fit can be off by tens of cm⁻¹, and can hide a weak instability.", "At 300 K its phonons are strongly damped. Heat then also shifts their frequencies, which is left out, and can change the value by a third or more.", "A separate calculation of its harmonic spectrum, by frozen waves, found no imaginary mode at its own wavevectors.", "The remaining notes are on the crystal's structure and ground state.", "Its volume ends 6% smaller than in the measured structure from which it began. The calculation leaves out thermal and zero-point expansion.", "The magnetic order is undecided, since the lowest states are too close to rank with confidence."]}, "run_times": {"this_property": ["Drawing of randomly displaced supercells: 2 s on 4 vCPUs (Intel Xeon).", "r²SCAN+rVV10 single point, 146 runs (spin-polarised): from 12 s (45 atoms, 2×2×2 k-mesh) to 82 s (75 atoms, 2×2×2 k-mesh) on 16 vCPUs, summing to 72 min.", "PBEsol+U single point, 4 runs (15 atoms, spin-polarised): from 8 s (24 k-points, light settings) to 14 s (48 k-points) on 4 vCPUs (AMD EPYC), summing to 41 s.", "PBEsol+U search for the lowest filling of the orbitals, 2 runs (15 atoms, spin-polarised, light settings): 7 s (12 k-points) and 13 s (18 k-points) on 4 vCPUs (AMD EPYC).", "PBEsol+U relaxation, 3 runs (15 atoms, spin-polarised): from 15 s (48 k-points, 2 steps) to 47 s (168 k-points, 2 steps) on 16 vCPUs (AMD EPYC), summing to 83 s.", "PBEsol+U single point with band energies, 2 runs (15 atoms, 168 k-points, spin-polarised): 24 s (bands at 67 k-points) and 34 s (bands at 145 k-points) on 16 vCPUs (AMD EPYC).", "PBEsol+U DFPT permittivity and Born charges with their ground state (15 atoms, 75 k-points, 144-point k-mesh for the field's response in a reduced basis, spin-polarised): 2.6 min on 16 vCPUs (AMD EPYC).", "phono3py and FourPhonon, phonon Boltzmann transport with three-phonon scattering and randomly sampled four-phonon processes, after a fit of force constants to given forces (15 atoms, 495 three-phonon q-points): 9.9 min on 16 vCPUs (AMD EPYC).", "Together these used 23 vCPU-hours."]}}